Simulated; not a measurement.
{"series": "A free film of a compound in the phase tetragonal (P4₂/nmc) with (100) faces, 8 layers of cations thick, at +3% biaxial strain, bare", "what_changes": "the compound", "about": "These values are gathered from the members' own records, and the series may have further members that aren't given here. A pair of members is compared in the methods that have both. The methods disagree on it if two put it in opposite orders, each by more than any stated margin, and it's otherwise too close to tell if one is within that margin. Signs are counted likewise. A percentage is null where the mean size is within the margin. Agreement between methods doesn't show that they're right.", "quantities": [{"quantity": "the film's energy over the compound's usual crystal, in meV per cation", "methods_and_checks": ["Single points, in VASP unless another code is named, on r²SCAN+rVV10 structures that the learned potential PET-MAD searched, at 0 K with static nuclei. One-shot HSE06 is HSE06's energy and levels on r²SCAN+rVV10's orbitals, without self-consistency. r²SCAN+rVV10's bare surface energies, as means over Wulff shapes, against 17 measured on oxides, nearly all by calorimetry on powders: 28% off on average (our mark is 25%), and 7 are too large in size; the changes between them are 79% off (mark 50%), and 37 of 49 go the right way. This missed our marks. The measurements disagree too: monoclinic ZrO2 has 3.45 J/m² by its heat of solution (Radha et al., 2009), and 1.93 by that of adsorbing water (Drazin and Castro, 2015). r²SCAN+rVV10's shifts of the outer atoms, against 18 from diffraction on TiO2, Al2O3, MgO and ZnO: 64% off on average (our mark is 40%), and 12 are too large in size; 16 of 18 have the right sign. This missed our marks. A search with twice the effort, from another seed, found a lower form, by over 0.02 J/m², in 0 of 40 bare films that keep their phase. The largest gain was 0.00 J/m², or 0% of their mean surface energy. The records give the forms so found, but a film with no such start may have missed as much."], "members": [{"member": "HfO2", "note": "It has left its phase, as it was cut.", "r²SCAN+rVV10": 678.3, "r²SCAN": 598.0, "PBEsol": 559.7, "LDA": 649.9, "one-shot HSE06": 559.3, "HSE06": 556.1}, {"member": "ZrO2", "note": "It has left its phase, as it was cut.", "r²SCAN+rVV10": 593.4, "r²SCAN": 519.7, "PBEsol": 501.0, "LDA": 589.3, "one-shot HSE06": 503.9, "HSE06": 502.5}, {"member": "Hf0.5Zr0.5O2", "note": "A film that we count as having left this phase is 0.34 J/m² lower in r²SCAN+rVV10. Any faces with which it leaves its phase are passed over, so its faces needn't be those that it has at other thicknesses.", "r²SCAN+rVV10": 738.1, "r²SCAN": 670.2, "PBEsol": 640.0, "LDA": 719.8, "one-shot HSE06": 643.2, "HSE06": 640.8}], "agreement": {"margin": 3.0, "all methods": {"on_each_member's_sign": {"agree": 3, "disagree": 0}, "on_each_pair's_order": {"agree": 3, "disagree": 0}}, "r²SCAN against r²SCAN+rVV10": {"on_each_member's_sign": {"agree": 3, "disagree": 0}, "on_each_pair's_order": {"agree": 3, "disagree": 0}, "mean_difference": -74.0, "mean_absolute_difference_as_percent_of_the_mean_size": 11.0, "mean_absolute_difference_in_changes_between_members_as_percent_of_their_mean_size": 8.6}, "PBEsol against r²SCAN+rVV10": {"on_each_member's_sign": {"agree": 3, "disagree": 0}, "on_each_pair's_order": {"agree": 3, "disagree": 0}, "mean_difference": -103.0, "mean_absolute_difference_as_percent_of_the_mean_size": 15.4, "mean_absolute_difference_in_changes_between_members_as_percent_of_their_mean_size": 18.1}, "LDA against r²SCAN+rVV10": {"on_each_member's_sign": {"agree": 3, "disagree": 0}, "on_each_pair's_order": {"agree": 3, "disagree": 0}, "mean_difference": -16.9, "mean_absolute_difference_as_percent_of_the_mean_size": 2.5, "mean_absolute_difference_in_changes_between_members_as_percent_of_their_mean_size": 16.8}, "one-shot HSE06 against r²SCAN+rVV10": {"on_each_member's_sign": {"agree": 3, "disagree": 0}, "on_each_pair's_order": {"agree": 3, "disagree": 0}, "mean_difference": -101.0, "mean_absolute_difference_as_percent_of_the_mean_size": 15.1, "mean_absolute_difference_in_changes_between_members_as_percent_of_their_mean_size": 20.4}, "HSE06 against r²SCAN+rVV10": {"on_each_member's_sign": {"agree": 3, "disagree": 0}, "on_each_pair's_order": {"agree": 3, "disagree": 0}, "mean_difference": -103.0, "mean_absolute_difference_as_percent_of_the_mean_size": 15.4, "mean_absolute_difference_in_changes_between_members_as_percent_of_their_mean_size": 21.6}}}, {"quantity": "the film's gap, in eV", "methods_and_checks": ["Single points, in VASP unless another code is named, on r²SCAN+rVV10 structures that the learned potential PET-MAD searched, at 0 K with static nuclei. One-shot HSE06 is HSE06's energy and levels on r²SCAN+rVV10's orbitals, without self-consistency. The crystals' ionisation energies in HSE06, one-shot or self-consistent, against 9 from photoemission on oxides and GaN: 7% off on average (our mark is 10%), and 3 are too large in size; the changes between them are 71% off (mark 50%), and 24 of 27 go the right way. This missed our marks. A search with twice the effort, from another seed, found a lower form, by over 0.02 J/m², in 0 of 40 bare films that keep their phase. The largest gain was 0.00 J/m², or 0% of their mean surface energy. The records give the forms so found, but a film with no such start may have missed as much. One-shot gaps are wider than self-consistent ones by 10% in TiO2, 32% in CeO2, and within 5% of them in our other compounds that had both."], "members": [{"member": "HfO2", "note": "It has left its phase, as it was cut.", "r²SCAN+rVV10": 4.42, "one-shot HSE06": 5.47, "HSE06": 5.33}, {"member": "ZrO2", "note": "It has left its phase, as it was cut.", "r²SCAN+rVV10": 4.19, "one-shot HSE06": 5.4, "HSE06": 5.28}, {"member": "Hf0.5Zr0.5O2", "note": "A film that we count as having left this phase is 0.34 J/m² lower in r²SCAN+rVV10. Any faces with which it leaves its phase are passed over, so its faces needn't be those that it has at other thicknesses.", "r²SCAN+rVV10": 4.15, "one-shot HSE06": 5.36, "HSE06": 5.24}], "agreement": {"margin": 0.05, "all methods": {"on_each_member's_sign": {"agree": 3, "disagree": 0}, "on_each_pair's_order": {"agree": 1, "disagree": 0, "too_close_to_tell": 2}}, "one-shot HSE06 against r²SCAN+rVV10": {"on_each_member's_sign": {"agree": 3, "disagree": 0}, "on_each_pair's_order": {"agree": 2, "disagree": 0, "too_close_to_tell": 1}, "mean_difference": 1.16, "mean_absolute_difference_as_percent_of_the_mean_size": 27.2, "mean_absolute_difference_in_changes_between_members_as_percent_of_their_mean_size": 59.3}, "HSE06 against r²SCAN+rVV10": {"on_each_member's_sign": {"agree": 3, "disagree": 0}, "on_each_pair's_order": {"agree": 1, "disagree": 0, "too_close_to_tell": 2}, "mean_difference": 1.03, "mean_absolute_difference_as_percent_of_the_mean_size": 24.2, "mean_absolute_difference_in_changes_between_members_as_percent_of_their_mean_size": 66.7}}}]}